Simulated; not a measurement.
{"formula": "GdGeSbO6", "space_group": "P312", "property": "orbital make-up of the electronic states", "method": {"name": "r²SCAN, with Löwdin's projections of the states", "program": "our DFT code", "known_error": "In our tests on 61 crystals, our DFT code and VASP agreed within 0.05 eV on a centre and 1 point on a share nine times in ten, but another choice of orbitals often changes a share by 10 to 60% of itself, and typically moves a centre by 0.1 eV, or by 0.3 for an early metal's d and 0.7 for a metal's p."}, "notes": ["Our DFT code projects the states on free atoms' orbitals, made orthogonal by Löwdin's method, and our own script averages over energy, so counts and shares are approximate.", "A shell's centre is the mean energy of the middle 80% of its filled states, over all its element's atoms, and its marks are the means around their 10% and 90% points. Its count includes its share of the bonds, so a formally empty shell has one too.", "What a shell has below the lowest energy that is counted, as in the 2s bands of N, O and F, is left out, so its count can be short.", "r²SCAN puts Gd's filled 4f states about 3 eV too high, and its empty ones too low.", "Energies are from the valence-band top, and states are counted down to −12 eV, or −17 for Ge 4s and Sb 5s. A shell may have gaps between its marks, so its centre is a mean and needn't be a level. Weight in a distant band can pull a mark far out, and the centre too.", "The shares of the highest filled and the lowest empty state are means over any states that are degenerate with them. Those within 0.3 eV can differ, since a flatter band nearby can outweigh that state.", "The d shell of Gd is wide enough to take in part of the neighbours' states, so its weight in the filled states can be too high.", "These states are calculated without spin–orbit coupling, which would split Gd 4f and Sb 5p.", "The remaining notes are on the crystal's structure and ground state.", "The gap in r²SCAN is typically 20 to 30% too narrow, by our tests.", "r²SCAN can choose the wrong magnetic order, or give one to a crystal that really has none."], "caution": "Some of these results are doubtful; see the notes after them.", "values": {"filled_shells": {"Gd 5d": {"electrons_per_atom": 1.0, "centre_eV": -2.51, "lower_mark_eV": -5.2, "upper_mark_eV": -0.8}, "Gd 4f": {"electrons_per_atom": 7.1, "centre_eV": -2.18, "lower_mark_eV": -2.4, "upper_mark_eV": -1.6}, "Ge 4s": {"electrons_per_atom": 0.6, "centre_eV": -6.95, "lower_mark_eV": -8.2, "upper_mark_eV": -6.0}, "Ge 4p": {"electrons_per_atom": 0.9, "centre_eV": -3.98, "lower_mark_eV": -5.0, "upper_mark_eV": -2.3}, "Sb 5s": {"electrons_per_atom": 0.7, "centre_eV": -7.41, "lower_mark_eV": -8.3, "upper_mark_eV": -5.9}, "Sb 5p": {"electrons_per_atom": 1.1, "centre_eV": -4.09, "lower_mark_eV": -5.0, "upper_mark_eV": -2.2}, "O 2p": {"electrons_per_atom": 5.0, "centre_eV": -2.0, "lower_mark_eV": -5.3, "upper_mark_eV": -0.3}}, "shares_within_0.3_eV_of_the_valence_band_top_percent": {"O 2p": 96, "Gd 4f": 1, "Gd 5d": 1, "the rest": 2}, "shares_within_0.3_eV_of_the_conduction_band_bottom_percent": {"Sb 5s": 21, "O 2p": 20, "Ge 4s": 8, "Gd 4f": 4, "Gd 5d": 1, "the rest": 45}, "shares_of_the_highest_filled_state_percent": {"O 2p": 97, "Gd 4f": 1, "the rest": 1}, "shares_of_the_lowest_empty_state_percent": {"Sb 5s": 20, "O 2p": 17, "Ge 4s": 9, "Gd 5d": 1, "the rest": 53}, "other_spins_edge_below_the_valence_band_top_eV": 0.02, "other_spins_edge_above_the_conduction_band_bottom_eV": 0.11, "top_and_bottom_have_opposite_spins": false}, "structure": {"cell": {"a": 5.091, "c": 4.984}, "sites": [["Gd", "1a", 0, 0, 0], ["Ge", "1d", "1/3", "2/3", 0.5], ["Sb", "1f", "2/3", "1/3", 0.5], ["O", "6l", 0.0118, 0.3726, 0.2848]], "relaxed_in": "r²SCAN", "starting_structure": "a calculated one, made by putting other elements into a structure from the Materials Project or the Crystallography Open Database and relaxing it with the learned potential PET-OMat"}, "ground_state": {"method": "r²SCAN", "program": "our DFT code", "energy_above_hull_meV_per_atom": 0, "magnetic_order": "ferromagnetic", "kind_of_order_is_decided_in_this_method": false}, "notes_on_the_results": {"notes": ["The rest of the states lies in shells that aren't named, such as most elements' outer s, or in no orbital, as between the atoms. At the conduction-band bottom it is so large that the named shells are a poor description. Most metals' empty p shells aren't projected on, so their neighbours' counts and shares take in part of that weight.", "The remaining notes are on the crystal's structure and ground state.", "The magnetic order is undecided, since the lowest states are too close to rank with confidence.", "The gap depends on the order: in r²SCAN and on the same k-points, another state, with opposed spins and no net moment, has a gap that is 0.07 eV wider."]}, "run_times": {"this_property": ["Our DFT code, r²SCAN single point with density of states (9 atoms, 180 k-points, 1,859-point k-mesh for the density of states, spin-polarised): 34 s on 16 vCPUs (AMD EPYC)."]}}